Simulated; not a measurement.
{"formula": "BiAuO2", "space_group": "P2_1/m", "property": "Mössbauer parameters", "of": {"nucleus": "197Au"}, "method": {"name": "r²SCAN", "program": "dft", "known_error": "Those of linear gold(I) were 11 to 38% too small, and those of square-planar gold(III) up to 1.9 mm/s off, most of all where the measured one is near zero."}, "notes": ["Spin–orbit coupling is left out, which can move the gradients at and beside Bi and Au. In our tests it moved some heavy elements' by next to nothing, and Bi's in Bi₂Se₃ by over half.", "The remaining notes are on the crystal's structure and ground state.", "In our tests on compounds of Rh, Ir, Pd, Pt or Au with oxygen or a halogen, the gap in r²SCAN was typically 30 to 50% narrower than HSE06's, which may itself be too wide.", "With spin–orbit coupling a gap in r²SCAN is usually too narrow, so it needn't be nearer the real one than the gap without."], "caution": "The crystal's structure or ground state is in some doubt; see the notes after the results.", "structure": {"cell": {"a": 6.435, "b": 3.612, "c": 6.717, "beta": 116.11}, "sites": [["Bi", "2e", 0.0695, 0.25, 0.2657], ["Au", "2e", 0.4706, 0.25, 0.8115], ["O", "2e", 0.1215, 0.25, 0.6925], ["O", "2e", 0.8172, 0.25, 0.9171]], "relaxed_in": "r²SCAN", "starting_structure": "a calculated one from the Materials Project"}, "values": {"sites": {"Au": {"isomer_shift_mm_per_s": null, "quadrupole_splitting_mm_per_s": -3.81, "Vzz_1e21_V_per_m2": -35.9, "asymmetry": 0.05, "Vzz_axis": "towards a neighbouring O"}}}, "ground_state": {"method": "r²SCAN", "program": "dft", "energy_above_hull_meV_per_atom": 49, "magnetic_order": "none"}, "notes_on_the_results": {"notes": ["The parameters are for atoms at rest. Velocities are for the γ ray of 77.3 keV. The splitting has the sign of eQVzz, for the ground level's tabulated quadrupole moment Q of +547 mb (Stone, IAEA, INDC(NDS)-0833, 2021).", "At Au the isomer shift comes out as +1.44 mm/s.", "By Löwdin's projections in the DFT code, Au's d orbitals hold 9.54 electrons, and dxy + dx²−y² − (dxz + dyz)/2 − dz² is +0.39, with z along the axis of Vzz. These counts move charge from anions to cations, so they compare only between sites with like neighbours, and to about 0.03 electron. A positive imbalance makes Vzz more positive, but uneven p orbitals, which aren't counted, often outweigh it.", "The isomer shift is against a source in Pt, from the density at the nucleus by a straight line that is fitted to the measured shifts of 12 sites. It misses those by nearly a fifth of their range, so the shift isn't given as a value.", "The remaining notes are on the crystal's structure and ground state.", "Learned potentials relaxed some other structures of this formula and put them higher, and DFT didn't calculate them, so one may still be lower."]}, "run_times": {"this_property": ["r²SCAN single point with electric field gradients (8 atoms, 270 k-points): 14 s on 4 vCPUs (Intel Xeon).", "r²SCAN single point (8 atoms, 270 k-points): 20 s on 4 vCPUs (AMD EPYC).", "Together these used 2.3 vCPU-minutes."]}}